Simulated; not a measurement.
{"material": "amorphous B₅₅Si₄₅ oxide", "nominal_atomic_percent": {"B": 20.18, "O": 63.3, "Si": 16.51}, "how_its_cells_were_made": "The learned potential PET-MAD-S 1.6 cooled 6 melts of about 99 atoms (starting temperature 3800 to 4500 K) at 100 to 120 K/ps, with its pressure corrected to DFT's, to 45% of their starting temperature, and then to 300 K in a few ps. VASP, in r²SCAN+rVV10 without spin, then relaxed each glass's atoms and volume at 0 K. Springs kept the hot anions from pairing. So fast a quench leaves more disorder than a real glass has, and the composition may really crystallise or unmix.", "cell": "Number 1 of 6. One cell's values scatter about the glass's.", "atoms_in_the_cell": {"B": 20, "O": 62, "Si": 16}, "structure": {"method": "A learned potential's quench, last relaxed in r²SCAN+rVV10 by our DFT code.", "cubic_cell_side_angstrom": 10.67, "positions_angstrom": {"B": [[4.6, 10.1, 9.74], [4.47, 2.33, 3.79], [9.23, 8.27, 8.41], [7.02, 7.16, 9.22], [2.55, 0.9, 3.2], [2.5, 1.61, 0.95], [2.56, 3.01, 9.76], [8.28, 6.64, 1.35], [4.63, 0.93, 7.72], [10.26, 5.13, 8.96], [6.47, 1.97, 2.23], [8.47, 2.44, 5.48], [8.79, 1.73, 3.24], [5.39, 6.83, 3.12], [2.42, 7.69, 2.98], [6.11, 6.89, 0.75], [1.58, 5.26, 3.1], [7.74, 4.85, 8.73], [8.19, 4.43, 4.08], [9.0, 6.49, 4.67]], "O": [[2.95, 0.74, 1.88], [9.04, 9.86, 3.07], [1.03, 1.43, 6.31], [1.09, 9.22, 10.62], [7.98, 10.38, 0.66], [6.46, 9.72, 2.74], [7.25, 3.65, 8.34], [1.81, 2.79, 8.63], [3.8, 5.43, 5.98], [9.66, 1.48, 2.23], [3.67, 9.27, 10.26], [6.93, 5.94, 8.6], [8.26, 1.87, 6.69], [2.76, 4.26, 10.25], [10.36, 0.84, 10.4], [9.92, 5.76, 5.36], [1.65, 6.58, 2.76], [0.55, 5.57, 9.83], [6.05, 7.47, 10.18], [8.97, 5.02, 9.33], [3.46, 1.41, 7.24], [3.13, 1.93, 10.44], [9.18, 7.81, 4.58], [9.25, 1.81, 4.54], [2.21, 9.86, 5.77], [9.9, 9.39, 8.8], [8.7, 3.91, 2.93], [10.25, 10.05, 5.4], [5.55, 10.65, 10.55], [4.71, 3.37, 4.63], [7.99, 5.8, 4.08], [3.0, 7.91, 4.19], [1.36, 0.45, 3.7], [2.55, 6.93, 0.05], [9.47, 6.01, 1.47], [1.32, 2.24, 1.2], [9.77, 7.41, 7.49], [3.74, 7.95, 6.67], [1.43, 0.17, 8.57], [10.63, 4.95, 7.65], [7.6, 1.19, 9.2], [7.98, 8.09, 8.96], [1.45, 6.74, 6.33], [4.61, 10.41, 8.4], [7.47, 9.61, 5.17], [4.85, 5.64, 3.45], [2.87, 6.02, 8.35], [5.75, 1.66, 7.43], [7.14, 5.97, 0.98], [2.61, 8.61, 1.99], [2.51, 4.6, 3.85], [5.2, 2.17, 2.65], [9.84, 3.43, 0.63], [5.93, 7.61, 4.11], [7.92, 3.68, 5.18], [4.79, 9.75, 4.97], [8.19, 7.98, 1.55], [0.54, 4.51, 2.65], [3.39, 1.54, 4.07], [7.41, 1.64, 3.16], [6.76, 2.04, 0.89], [5.32, 7.24, 1.79]], "Si": [[9.01, 9.4, 4.61], [2.18, 5.7, 9.77], [3.45, 8.91, 5.39], [6.16, 9.21, 4.26], [0.34, 10.24, 9.6], [1.91, 1.43, 7.68], [9.82, 4.49, 1.86], [1.01, 0.16, 5.28], [10.63, 6.26, 6.72], [3.97, 4.8, 4.51], [7.22, 2.1, 7.92], [2.49, 8.52, 0.38], [10.43, 1.94, 0.91], [7.9, 9.49, 1.98], [6.96, 0.74, 10.61], [2.98, 6.52, 6.84]]}}, "density": {"method": "The volume that VASP's r²SCAN+rVV10 gave after the learned potential's quench.", "known_error": "It was 4% from the measured density (root mean square) in 45 oxide glasses and dense films.", "g_per_cm3": 2.27}, "thermal_conductivity": {"method": "Calculated by the harmonic theory of Allen and Feldman, in r²SCAN+rVV10 without spin, by our plane-wave PAW DFT code. That relaxed the cell's atoms again at its volume, to 0.003 eV/Å, and found its force constants by perturbation theory, at 500 eV and Γ. They were interpolated to 4×4×4 wavevectors, with the long-ranged forces of the Born charges. A mode's diffusivity sums its couplings to the others by the heat flux, and we gave that sum's delta function a Gaussian's standard deviation of 1.9 meV, which is four spacings of the lower half of the modes. The modes have Bose–Einstein statistics, and the structure is frozen at every temperature. Anharmonicity, the long free paths of sound waves, any electrons' heat and a film's interfaces are left out.", "known_error": "It usually reads low, and it failed its check on films. For about 55 bulk oxide glasses at room temperature, it gave a median 0.8 of the measured value, and 0.65 to 1.1 for eight in ten. About a quarter of those were measured as diffusivities, which we multiplied by our own heat capacities. For 19 oxide and nitride films the median was 0.8 too, but that range was 0.5 to 1.6, and it predicted the changes between one laboratory's films no better than assuming none. In–Zn and In–Ga–Zn oxides read 0.45 to 0.75, and no oxide of Hf or Zr could be checked. Other temperatures are nearly unchecked, and the cold values can be much lower still, as Si₃N₄'s was at 100 K.", "at_300_k_w_per_m_k": 0.764, "along_x_y_and_z_at_300_k_w_per_m_k": [0.721, 0.818, 0.752], "by_temperature_w_per_m_k": {"100 K": 0.37, "150 K": 0.511, "200 K": 0.617, "250 K": 0.699, "300 K": 0.764, "400 K": 0.86, "500 K": 0.926, "600 K": 0.973}}, "dielectric_response": {"method": "Perturbation theory in r²SCAN+rVV10 by our DFT code, on a shifted 2×2×2 mesh, with the ions' part from the harmonic modes at Γ. One soft mode can dominate that part in a cell.", "known_error": "These weren't themselves checked against measurements. In 356 oxide cells both constants were a median 2% above those of a method in VASP, whose static constant erred by about 25% against measured oxides. That one was 1.6 to 1.8 times too high for five of nine films with much La or Zr, and only 0.4 to 0.6 of the four highest measured constants, those of Nb₂O₅, SrTa₂O₆, LaLuO₃ and a bismuth borate.", "electronic_dielectric_constant": 2.29, "static_dielectric_constant": 4.0, "mean_born_charges_e": {"B": 2.26, "O": -1.59, "Si": 3.33}}, "run_times": ["r²SCAN+rVV10 relaxation, perturbation theory with a field and Allen–Feldman sums in our DFT code (98 atoms): 313 s on 16 vCPUs (AMD EPYC)."]}